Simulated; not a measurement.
{"formula": "Mg3Si2O5(OH)4", "space_group": "P31m", "property": "orbital make-up of the electronic states", "method": {"name": "r²SCAN+rVV10, with Löwdin's projections of the states", "program": "our DFT code", "known_error": "In our tests on 61 crystals, our DFT code and VASP agreed within 0.05 eV on a centre and 1 point on a share nine times in ten, but another choice of orbitals often changes a share by 10 to 60% of itself, and typically moves a centre by 0.1 eV, or by 0.3 for an early metal's d and 0.7 for a metal's p."}, "notes": ["Our DFT code projects the states on free atoms' orbitals, made orthogonal by Löwdin's method, and our own script averages over energy, so counts and shares are approximate.", "A shell's centre is the mean energy of the middle 80% of its filled states, over all its element's atoms, and its marks are the means around their 10% and 90% points. Its count includes its share of the bonds, so a formally empty shell has one too.", "What a shell has below the lowest energy that is counted, as in the 2s bands of N, O and F, is left out, so its count can be short.", "Energies are from the valence-band top, and states are counted down to −12 eV. A shell may have gaps between its marks, so its centre is a mean and needn't be a level. Weight in a distant band can pull a mark far out, and the centre too.", "The shares of the highest filled and the lowest empty state are means over any states that are degenerate with them. Those within 0.3 eV can differ, since a flatter band nearby can outweigh that state.", "The remaining notes are on the crystal's structure and ground state.", "The gap in r²SCAN+rVV10 is typically 20 to 30% too narrow, by our tests."], "caution": "Some of these results are doubtful; see the notes after them.", "values": {"filled_shells": {"H 1s": {"electrons_per_atom": 0.3, "centre_eV": -5.19, "lower_mark_eV": -6.2, "upper_mark_eV": -3.5}, "Si 3p": {"electrons_per_atom": 0.9, "centre_eV": -5.2, "lower_mark_eV": -7.7, "upper_mark_eV": -2.8}, "O 2p": {"electrons_per_atom": 5.3, "centre_eV": -2.79, "lower_mark_eV": -6.1, "upper_mark_eV": -0.6}}, "shares_within_0.3_eV_of_the_valence_band_top_percent": {"O 2p": 98, "the rest": 1}, "shares_within_0.3_eV_of_the_conduction_band_bottom_percent": {"H 1s": 24, "O 2p": 5, "Si 3p": 3, "the rest": 68}, "shares_of_the_highest_filled_state_percent": {"O 2p": 99, "the rest": 1}, "shares_of_the_lowest_empty_state_percent": {"H 1s": 24, "O 2p": 3, "Si 3p": 2, "the rest": 72}}, "structure": {"cell": {"a": 5.302, "c": 7.216}, "sites": [["Mg", "3c", 0.3316, 0, 0], ["H", "1a", 0, 0, 0.2891], ["H", "3c", 0.6527, 0, 0.7329], ["Si", "2b", "1/3", "2/3", 0.3837], ["O", "1a", 0, 0, 0.1562], ["O", "2b", "1/3", "2/3", 0.1629], ["O", "3c", 0.5076, 0, 0.4675], ["O", "3c", 0.6656, 0, 0.8657]], "relaxed_in": "r²SCAN+rVV10", "starting_structure": "a measured one from the Crystallography Open Database"}, "ground_state": {"method": "r²SCAN+rVV10", "program": "our DFT code", "energy_above_hull_meV_per_atom": 0, "magnetic_order": "none"}, "notes_on_the_results": {"notes": ["The rest of the states lies in shells that aren't named, such as most elements' outer s, or in no orbital, as between the atoms. At the conduction-band bottom it is so large that the named shells are a poor description. Most metals' empty p shells aren't projected on, so their neighbours' counts and shares take in part of that weight."]}, "run_times": {"this_property": ["Our DFT code, r²SCAN+rVV10 single point with density of states (18 atoms, 144 k-points, 1,152-point k-mesh for the density of states): 21 s on 16 vCPUs (AMD EPYC)."]}}